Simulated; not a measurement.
{"formula": "CsIrZnH6", "space_group": "P312", "property": "electric field gradients and quadrupole couplings", "method": {"name": "r²SCAN", "program": "dft", "known_error": "These runs use's own PAW data, which differ from the ground state's."}, "notes": ["The gradients are for atoms at rest. Vzz is the tensor's principal value of largest size. A coupling is the size of eQVzz/h, for the isotope's tabulated quadrupole moment Q (Stone, IAEA, INDC(NDS)-0833, 2021).", "Spin–orbit coupling is left out, which can move the gradients at and beside Ir. In our tests it moved some heavy elements' by next to nothing, and Bi's in Bi₂Se₃ by over half.", "Our tests had no ²H.", "The remaining notes are on the crystal's structure and ground state.", "The gap in r²SCAN is typically 20 to 30% too narrow, by our tests.", "With spin–orbit coupling a gap in r²SCAN is usually too narrow, so it needn't be nearer the real one than the gap without."], "values": {"sites": {"Cs": {"Vzz_1e21_V_per_m2": -16.2, "asymmetry": 0.0, "isotope": "133Cs", "quadrupole_coupling_size_MHz": 1.34, "highest_NQR_line_MHz": 0.288}, "Ir": {"Vzz_1e21_V_per_m2": 2.67, "asymmetry": 0.0, "Vzz_axis": "along c", "isotope": "191Ir", "quadrupole_coupling_size_MHz": 52.6, "highest_NQR_line_MHz": 26.3}, "Zn": {"Vzz_1e21_V_per_m2": 11.2, "asymmetry": 0.0, "isotope": "67Zn", "quadrupole_coupling_size_MHz": 33.1, "highest_NQR_line_MHz": 9.92}, "H": {"Vzz_1e21_V_per_m2": 1.25, "asymmetry": 0.26, "isotope": "2H", "quadrupole_coupling_size_MHz": 0.086, "highest_NQR_line_MHz": 0.071}}}, "structure": {"cell": {"a": 4.621, "c": 6.574}, "sites": [["Cs", "1a", 0, 0, 0], ["Ir", "1d", "1/3", "2/3", 0.5], ["Zn", "1f", "2/3", "1/3", 0.5], ["H", "6l", 0.0505, 0.3732, 0.3488]], "relaxed_in": "r²SCAN", "starting_structure": "a calculated one from the Alexandria database"}, "ground_state": {"method": "r²SCAN", "program": "dft", "energy_above_hull_meV_per_atom": 0, "magnetic_order": "none"}, "notes_on_the_results": {"notes": ["By Löwdin's projections in the DFT code, Ir's d orbitals hold 8.10 electrons, and dxy + dx²−y² − (dxz + dyz)/2 − dz² is +0.04, with z along the axis of Vzz. These counts move charge from anions to cations, so they compare only between sites with like neighbours, and to about 0.03 electron. A positive imbalance makes Vzz more positive, but uneven p orbitals, which aren't counted, often outweigh it.", "The gradient at Ir is less sure than the known error says."]}, "run_times": {"this_property": ["r²SCAN single point with electric field gradients (9 atoms, 384 k-points): 10 s on 4 vCPUs (Intel Xeon).", "r²SCAN single point (9 atoms, 384 k-points): 7 s on 4 vCPUs (AMD EPYC).", "Together these used 68 vCPU-seconds."]}}